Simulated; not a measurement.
{"formula": "Ca6Sb3P", "space_group": "P2_1/c", "property": "orbital make-up of the electronic states", "method": {"name": "r²SCAN+rVV10, with Löwdin's projections of the states", "program": "our DFT code", "known_error": "In our tests on 61 crystals, our DFT code and VASP agreed within 0.05 eV on a centre and 1 point on a share nine times in ten, but another choice of orbitals often changes a share by 10 to 60% of itself, and typically moves a centre by 0.1 eV, or by 0.3 for an early metal's d and 0.7 for a metal's p."}, "notes": ["Our DFT code projects the states on free atoms' orbitals, made orthogonal by Löwdin's method, and our own script averages over energy, so counts and shares are approximate.", "A shell's centre is the mean energy of the middle 80% of its filled states, over all its element's atoms, and its marks are the means around their 10% and 90% points. Its count includes its share of the bonds, so a formally empty shell has one too.", "Energies are from the valence-band top, and states are counted down to −17 eV. A shell may have gaps between its marks, so its centre is a mean and needn't be a level. Weight in a distant band can pull a mark far out, and the centre too.", "The shares of the highest filled and the lowest empty state are means over any states that are degenerate with them. Those within 0.3 eV can differ, since a flatter band nearby can outweigh that state.", "The rest of the states lies in shells that aren't named, such as most elements' outer s, or in no orbital, as between the atoms. Most metals' empty p shells aren't projected on, so their neighbours' counts and shares take in part of that weight.", "The empty d shell of Ca is projected on for the shares, and not for the counts.", "The d shell of Ca is wide enough to take in part of the neighbours' states, so its weight in the filled states can be too high.", "These states are calculated without spin–orbit coupling, which would split Sb 5p.", "The remaining notes are on the crystal's structure and ground state.", "The gap in r²SCAN+rVV10 is typically 20 to 30% too narrow, by our tests."], "structure": {"cell": {"a": 7.567, "b": 8.06, "c": 13.065, "beta": 124.88}, "sites": [["Ca", "4e", 0.1358, 0.1812, 0.4381], ["Ca", "4e", 0.2479, 0.7037, 0.4268], ["Ca", "4e", 0.3985, 0.0689, 0.2601], ["Sb", "2a", 0, 0, 0], ["Sb", "4e", 0.2233, 0.0739, 0.7468], ["P", "2d", 0.5, 0, 0.5]], "relaxed_in": "r²SCAN+rVV10", "starting_structure": "a calculated one from the Alexandria database"}, "values": {"filled_shells": {"Sb 5s": {"electrons_per_atom": 1.8, "centre_eV": -8.07, "lower_mark_eV": -8.4, "upper_mark_eV": -7.4}, "Sb 5p": {"electrons_per_atom": 5.0, "centre_eV": -1.14, "lower_mark_eV": -2.3, "upper_mark_eV": -0.3}, "P 3p": {"electrons_per_atom": 5.0, "centre_eV": -1.63, "lower_mark_eV": -2.4, "upper_mark_eV": -0.7}}, "shares_within_0.3_eV_of_the_valence_band_top_percent": {"Sb 5p": 69, "Ca 3d": 24, "P 3p": 3, "the rest": 4}, "shares_within_0.3_eV_of_the_conduction_band_bottom_percent": {"Ca 3d": 71, "Sb 5p": 1, "Sb 5s": 1, "the rest": 27}, "shares_of_the_highest_filled_state_percent": {"Sb 5p": 68, "Ca 3d": 25, "P 3p": 5, "the rest": 2}, "shares_of_the_lowest_empty_state_percent": {"Ca 3d": 64, "Sb 5p": 1, "Sb 5s": 1, "the rest": 35}}, "ground_state": {"method": "r²SCAN+rVV10", "program": "our DFT code", "energy_above_hull_meV_per_atom": 63, "magnetic_order": "none"}, "run_times": {"this_property": ["Our DFT code, r²SCAN+rVV10 single point with density of states, 2 runs (20 atoms, 36 k-points, 336-point k-mesh for the density of states): 52 to 61 s each on 16 vCPUs (AMD EPYC).", "Of these, the runs added for the analysis of the shells (methods run: r²SCAN+rVV10) used 16 vCPU-minutes.", "Of these, the runs added for the analysis of the band edges (methods run: r²SCAN+rVV10) used 14 vCPU-minutes.", "A calculation may also rest on runs that weren't added for it."]}}